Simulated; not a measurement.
{"formula": "CuSbSe2", "space_group": "R3m", "property": "band gap", "method": {"name": "HSE06, without phonons or spin–orbit coupling, but for the values that name the coupling", "program": "dft", "known_error": "In our tests HSE06 closed several narrow gaps, of up to 0.3 eV, and an optical one of 0.75 eV. A zero can also be false where the real crystal has a lower symmetry."}, "notes": ["The calculation keeps the crystal's symmetry, so it could miss a gap that needs orbitals or charges to order, or atoms to pair.", "The remaining notes are on the crystal's structure and ground state.", "r²SCAN+rVV10 puts Cu's and Ag's filled d levels too high, so such a compound's gap is typically 0.6 to 1.1 eV too narrow, and can close."], "caution": "The crystal's structure or ground state is in some doubt; see the notes after the results.", "structure": {"cell": {"a": 3.944, "c": 20.765}, "sites": [["Cu", "3a", 0, 0, 0], ["Sb", "3a", 0, 0, 0.2402], ["Se", "3a", 0, 0, 0.4955], ["Se", "3a", 0, 0, 0.6907]], "relaxed_in": "r²SCAN+rVV10", "starting_structure": "a calculated one from the Alexandria database"}, "values": {"band_gap_eV": 0.0, "band_gap_with_spin_orbit_eV": 0.0}, "measured": ["Measured on CuSbSe2 (phase not stated): band gap 1.1 eV (approximate).", "Measured on CuSbSe2 (orthorhombic, Pnma): optical gap 1.05 eV (single crystal, solvothermally grown)."], "ground_state": {"method": "r²SCAN+rVV10", "program": "dft", "energy_above_hull_meV_per_atom": 131, "band_gap_eV": 0.0, "band_gap_with_spin_orbit_eV": 0.0, "magnetic_order": "none"}, "notes_on_the_results": {"notes": ["The valence and conduction bands overlap, by at least 0.18 eV.", "When HSE06 is made self-consistent with spin–orbit coupling, any gap is still under 0.05 eV.", "The remaining notes are on the crystal's structure and ground state.", "The crystal lies 131 meV per atom above another structure of this formula, one from the Materials Project in space group Pnma."]}, "run_times": {"this_property": ["HSE06 single point with band energies (4 atoms, 196 k-points, bands at 2 k-points): 15 s on 16 vCPUs (AMD EPYC).", "HSE06 single point (4 atoms, 196 k-points): 28 s on 16 vCPUs (Intel Xeon).", "HSE06+SOC single point with band energies (4 atoms, 196 k-points, bands at 1 k-point): 3.7 min on 16 vCPUs (Intel Xeon).", "Together these used 70 vCPU-minutes."]}}